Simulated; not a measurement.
{"formula": "PdSeS", "space_group": "P2_12_12_1", "property": "orbital make-up of the electronic states", "method": {"name": "r²SCAN+rVV10, with Löwdin's projections of the states", "program": "our DFT code", "known_error": "In our tests on 61 crystals, our DFT code and VASP agreed within 0.05 eV on a centre and 1 point on a share nine times in ten, but another choice of orbitals often changes a share by 10 to 60% of itself, and typically moves a centre by 0.1 eV, or by 0.3 for an early metal's d and 0.7 for a metal's p."}, "notes": ["Our DFT code projects the states on free atoms' orbitals, made orthogonal by Löwdin's method, and our own script averages over energy, so counts and shares are approximate.", "A shell's centre is the mean energy of the middle 80% of its filled states, over all its element's atoms, and its marks are the means around their 10% and 90% points. Its count includes its share of the bonds, so a formally empty shell has one too.", "Energies are from the valence-band top, and states are counted down to −12 eV, or −17 for Se 4p and S 3p. A shell may have gaps between its marks, so its centre is a mean and needn't be a level. Weight in a distant band can pull a mark far out, and the centre too.", "The shares of the highest filled and the lowest empty state are means over any states that are degenerate with them. Those within 0.3 eV can differ, since a flatter band nearby can outweigh that state.", "The rest of the states lies in shells that aren't named, such as most elements' outer s, or in no orbital, as between the atoms. Most metals' empty p shells aren't projected on, so their neighbours' counts and shares take in part of that weight.", "These states are calculated without spin–orbit coupling, which would split Se 4p."], "caution": "The crystal's structure or ground state is in some doubt; see the notes after the results.", "values": {"filled_shells": {"Pd 4d": {"electrons_per_atom": 8.9, "centre_eV": -3.45, "lower_mark_eV": -6.0, "upper_mark_eV": -1.8}, "Se 4p": {"electrons_per_atom": 4.1, "centre_eV": -4.51, "lower_mark_eV": -7.7, "upper_mark_eV": -1.6}, "S 3p": {"electrons_per_atom": 4.3, "centre_eV": -4.67, "lower_mark_eV": -7.5, "upper_mark_eV": -1.6}}, "shares_within_0.3_eV_of_the_valence_band_top_percent": {"Pd 4d": 34, "Se 4p": 32, "S 3p": 27, "the rest": 7}, "shares_within_0.3_eV_of_the_conduction_band_bottom_percent": {"Pd 4d": 39, "Se 4p": 28, "S 3p": 21, "the rest": 12}, "shares_of_the_highest_filled_state_percent": {"Pd 4d": 35, "Se 4p": 32, "S 3p": 26, "the rest": 7}, "shares_of_the_lowest_empty_state_percent": {"Pd 4d": 42, "Se 4p": 26, "S 3p": 18, "the rest": 14}}, "structure": {"cell": {"a": 5.621, "b": 5.73, "c": 7.647}, "sites": [["Pd", "4a", 0.0207, 0.0075, 0.4997], ["Se", "4a", 0.1239, 0.6139, 0.4061], ["S", "4a", 0.0933, 0.8838, 0.9177]], "relaxed_in": "r²SCAN+rVV10", "starting_structure": "a calculated one from the Materials Project"}, "ground_state": {"method": "r²SCAN+rVV10", "program": "our DFT code", "energy_above_hull_meV_per_atom": 14, "magnetic_order": "none"}, "notes_on_the_results": {"notes": ["The remaining notes are on the crystal's structure and ground state.", "In r²SCAN+rVV10, a gap as narrow as this crystal's is often half the real one, or less."]}, "run_times": {"this_property": ["Our DFT code, r²SCAN+rVV10 single point with density of states (12 atoms, 100 k-points, 800-point k-mesh for the density of states): 46 s on 16 vCPUs (AMD EPYC)."]}}